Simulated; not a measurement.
{"formula": "RbNaAgH3", "space_group": "P2_1/m", "property": "band gap", "method": {"name": "HSE06, without phonons or spin–orbit coupling, but for the values that name the coupling", "program": "dft", "known_error": "In our tests on 80 compounds of Cu or Ag, HSE06 missed the measured gap by 0.35 eV on average, and was usually too narrow."}, "notes": ["HSE06's band edges were sought on its k-mesh, at points where the ground state's bands lie at or near their edges, and where its own levels pointed to a narrower gap. So a place that symmetry doesn't fix is usually taken from those bands, and is only rough.", "Coordinates of k are in the reciprocal axes of the conventional cell."], "caution": "The crystal's structure or ground state is in some doubt; see the notes after the results.", "values": {"band_gap_eV": 3.42, "gap_type": "indirect", "valence_top_at": "near k = (0.06, 0.27, 0)", "conduction_bottom_at": "near k = (0.2, 0.38, −0.53)", "least_direct_gap_eV": 3.73, "least_direct_gap_at": "near k = (0.02, 0.34, −0.49)", "band_gap_with_spin_orbit_eV": 3.4}, "structure": {"cell": {"a": 8.215, "b": 3.645, "c": 8.093, "beta": 106.89}, "sites": [["Rb", "2e", 0.22, 0.25, 0.2286], ["Na", "2e", 0.6405, 0.25, 0.1461], ["Ag", "2e", 0.0724, 0.25, 0.6302], ["H", "2e", 0.1316, 0.25, 0.8556], ["H", "2e", 0.5434, 0.25, 0.8445], ["H", "2e", 0.8539, 0.25, 0.4592]], "relaxed_in": "r²SCAN", "starting_structure": "a calculated one from the Alexandria database"}, "ground_state": {"method": "r²SCAN", "program": "dft", "energy_above_hull_meV_per_atom": 63, "band_gap_eV": 2.82, "magnetic_order": "none"}, "notes_on_the_results": {"notes": ["The gap with spin–orbit coupling is HSE06's, less the 0.02 eV that the coupling takes from the gap in r²SCAN on this structure.", "The remaining notes are on the crystal's structure and ground state.", "Started from a learned potential's guess instead, DFT relaxes the crystal into another form, with space group P2_1/m and 19.04 Å³ per atom, which is 8 meV per atom lower, and which the energy above the hull doesn't count."]}, "run_times": {"this_property": ["HSE06 single point with band energies (12 atoms, 48 k-points, bands at 6 k-points): 27 s on 16 vCPUs (Intel Xeon).", "r²SCAN+SOC single point with band energies (12 atoms, 40 k-points, with a search for the band edges over many further k-points): 23 s on 16 vCPUs (Intel Xeon).", "Together these used 13 vCPU-minutes.", "Of these, the runs added for a study of the band edges with spin–orbit coupling (methods run: r²SCAN+SOC) used 6.1 vCPU-minutes.", "A calculation may also rest on runs that weren't added for it."]}}